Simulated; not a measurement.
{"formula": "C5H4ClNO", "space_group": "Fdd2", "property": "band gap", "method": {"name": "HSE06, without phonons or spin–orbit coupling, but for the values that name the coupling", "program": "dft", "known_error": "In our tests on crystals of molecules or rare-gas atoms, HSE06's gap was 2 to 4.6 eV narrower than our G₀W₀'s and 3.8 narrower than one measured band gap, though 0.3 above one edge of absorption."}, "notes": ["HSE06's band edges were sought on its k-mesh, at points where the ground state's bands lie at or near their edges, and where its own levels pointed to a narrower gap. So a place that symmetry doesn't fix is usually taken from those bands, and is only rough.", "Coordinates of k are in the reciprocal axes of the conventional cell."], "structure": {"cell": {"a": 22.896, "b": 25.081, "c": 3.642}, "sites": [["C", "16b", 0.0417, 0.1976, -0.0094], ["C", "16b", 0.0643, 0.1157, 0.2278], ["C", "16b", 0.0995, 0.2135, 0.0019], ["C", "16b", 0.1089, 0.4281, 0.3825], ["C", "16b", 0.1243, 0.1273, 0.25], ["H", "16b", 0.0072, 0.2233, 0.8889], ["H", "16b", 0.0472, 0.3522, 0.6206], ["H", "16b", 0.0631, 0.4392, 0.3971], ["H", "16b", 0.1117, 0.253, 0.9097], ["O", "16b", 0.0896, 0.3407, 0.6329], ["N", "16b", 0.0247, 0.1492, 0.104], ["Cl", "16b", 0.0402, 0.0535, 0.37]], "relaxed_in": "r²SCAN+rVV10", "starting_structure": "a measured one from the Crystallography Open Database"}, "values": {"band_gap_eV": 4.24, "gap_type": "indirect", "valence_top_at": "near k = (0, 0.17, 0.25)", "conduction_bottom_at": "zone-boundary point k = (0.5, 0.5, 0.5)", "least_direct_gap_eV": 4.31, "least_direct_gap_at": "zone-boundary point k = (0.5, 0.5, 0.5)", "band_gap_with_spin_orbit_eV": 4.24}, "ground_state": {"method": "r²SCAN+rVV10", "program": "dft", "energy_above_hull_meV_per_atom": 316, "band_gap_eV": 3.39, "magnetic_order": "none"}, "notes_on_the_results": {"notes": ["Spin–orbit coupling doesn't change the gap in r²SCAN on this structure, and so is taken not to change HSE06's.", "The remaining notes are on the crystal's structure and ground state.", "Its volume ends 6% smaller than in the measured structure from which it began. The calculation leaves out thermal and zero-point expansion."]}, "run_times": {"this_property": ["HSE06 single point with band energies (48 atoms, 24 k-points, bands at 1 k-point): 93 s on 32 vCPUs (Intel Xeon).", "r²SCAN single point, 2 runs (48 atoms): 19 s (20 k-points) and 69 s (80 k-points) on 4 vCPUs.", "r²SCAN single point with band energies (48 atoms, 20 k-points, bands at 32 k-points): 17 s on 16 vCPUs (Intel Xeon).", "r²SCAN single point with band energies (48 atoms, 20 k-points, bands at 19 k-points): 40 s on 4 vCPUs (Intel Xeon 6975P-C).", "r²SCAN+SOC single point with band energies (48 atoms, 20 k-points, with a search for the band edges over many further k-points): 2.1 min on 16 vCPUs (Intel Xeon).", "Together these used 96 vCPU-minutes.", "Of these, the runs added for a study of the band edges with spin–orbit coupling (methods run: r²SCAN, r²SCAN+SOC) used 46 vCPU-minutes.", "A calculation may also rest on runs that weren't added for it."]}}